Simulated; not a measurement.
{"formula": "MoCoNi3", "space_group": "Cm", "property": "relaxed structure and formation energy", "method": {"name": "r²SCAN", "program": "dft", "known_error": "On magnetic metals in our tests, it missed measured formation enthalpies by 0.08 eV per atom and volumes by 2% on average. Its competing phases and elements may have used any of our builds. Put on one zero, their energies agreed within 0.13 meV per atom in nine of ten, but about one magnetic run in fifty ended in another state."}, "notes": ["A learned potential took the relaxation's first steps, and DFT finished it. No distortion of lower symmetry was looked for, except any that an order of spins or orbitals brings, so the crystal may be unstable against one.", "The hull is built from a list of measured and predicted phases of these elements, in the same method. Most of those were relaxed by a learned potential and then loosely by DFT, which in a few left the potential's cell as it was.", "In our tests the cohesive energies of 22 transition metals missed by 0.4 eV per atom on average, and a compound carries its elements' errors in proportion.", "The states at the Fermi level are averaged over about 0.1 eV.", "A label such as Ni1 counts that element's sites, in the structure's order.", "The formation energy is relative to bcc Mo, ferromagnetic fcc Co (lower in r²SCAN than its usual form) and ferromagnetic fcc Ni.", "Our list of phases has no other structure of this formula, so none was compared.", "r²SCAN puts the magnetic metals Cr, Fe and Co too low in energy beside many of their compounds, so one that has been made can seem unstable, most of all where that element is among its competing phases. In our tests, the formation energies of CoSb, Co₂P, Zr₂Co, HfCo₂, FeGe, FeSi and Cr₃Si lay about 0.1 to 0.2 eV per atom above measured ones, but those of Pt's alloys with Cr or Fe (CrPt₃, FePt, FePt₃ and Fe₃Pt) lay about as far below.", "r²SCAN can give a metal moments that are too large, or that the real one lacks, and can choose the wrong order."], "caution": "Some of these results are doubtful; see the notes after them.", "values": {"formation_energy_eV_per_atom": 0.022, "energy_above_hull_meV_per_atom": 66, "cohesive_energy_eV_per_atom": 4.84, "band_gap_eV": 0.0, "states_at_fermi_level_per_eV_per_atom": 0.83, "unenhanced_sommerfeld_coefficient_mJ_per_K2_per_mol_of_atoms": 1.95, "density_g_per_cm3": 9.6, "volume_Å3_per_atom": 11.45, "magnetic_order": "ferromagnetic", "kind_of_order_is_decided_in_this_method": false, "net_moment_μB_per_formula_unit": 2.19, "dimensions_of_bonding": 3, "is_polar": true, "nearest_neighbours_Å": {"Co–Ni": 2.46, "Ni–Ni": 2.5, "Mo–Ni": 2.51}, "neighbours": {"Mo": "9 Ni at 2.51 to 2.55 Å and 3 Co (2 at 2.53 and 1 at 2.56 Å) [cuboctahedron]", "Co": "9 Ni at 2.46 to 2.58 Å and 3 Mo (2 at 2.53 and 1 at 2.56 Å) [cuboctahedron]", "Ni1": "6 Ni (2 at 2.50, 2 at 2.52 and 2 at 2.54 Å), 3 Co (2 at 2.52 and 1 at 2.56 Å) and 3 Mo (2 at 2.53 and 1 at 2.54 Å) [cuboctahedron]", "Ni2": "3 Co (1 at 2.46 and 2 at 2.58 Å), 6 Ni (2 at 2.50, 2 at 2.54 and 2 at 2.55 Å) and 3 Mo (1 at 2.51 and 2 at 2.53 Å) [cuboctahedron]", "Ni3": "3 Co (2 at 2.50 and 1 at 2.51 Å), 6 Ni (2 at 2.52, 2 at 2.54 and 2 at 2.55 Å) and 3 Mo (1 at 2.53 and 2 at 2.55 Å) [cuboctahedron]"}, "shortest_distances_of_other_pairs_Å": {"Mo–Mo": 3.58, "Co–Co": 3.58}, "lowest_mixture_of_other_formulas": [{"formula": "MoNi3", "space_group": "Pmmn", "share_of_atoms": 0.711, "formation_energy_eV_per_atom": -0.054, "structure_is_from": "the Materials Project"}, {"formula": "Co3Ni", "space_group": "P6_3/mmc", "share_of_atoms": 0.267, "formation_energy_eV_per_atom": -0.021, "structure_is_from": "the Materials Project"}, {"formula": "Mo", "share_of_atoms": 0.022}], "energy_above_that_mixture_meV_per_atom": 66}, "structure": {"cell": {"a": 7.953, "b": 3.58, "c": 5.604, "beta": 134.12}, "sites": [["Mo", "2a", 0, 0, 0], ["Co", "2a", 0.4076, 0, 0.2137], ["Ni", "2a", 0.2031, 0, 0.6047], ["Ni", "2a", 0.6026, 0, 0.7986], ["Ni", "2a", 0.8006, 0, 0.4001]], "relaxed_in": "r²SCAN", "before_relaxation": {"source": "a calculated one from the Alexandria database", "space_group": "Cm", "cell": {"a": 8.069, "b": 3.572, "c": 5.701, "beta": 134.52}, "sites": [["Mo", "2a", 0, 0, 0], ["Co", "2a", 0.3999, 0, 0.1978], ["Ni", "2a", 0.1966, 0, 0.596], ["Ni", "2a", 0.5997, 0, 0.7932], ["Ni", "2a", 0.8005, 0, 0.3985]]}}, "notes_on_the_results": {"notes": ["The magnetic order is undecided, since the lowest states are too close to rank with confidence."]}, "run_times": {"relaxation_and_ground_state": ["The learned potential PET-OMat, first guess at the structure, which DFT may not use (5 atoms): 12 s on 4 vCPUs (AMD EPYC).", "r²SCAN single point, 5 runs (5 atoms): from 14 s (160 k-points, spin-polarised) to 33 s (1,008 k-points, spin-polarised, light settings) on 4 vCPUs (AMD EPYC), summing to 2.0 min.", "r²SCAN single point, 11 runs (spin-polarised): from 9 s (10 atoms, 384 k-points, light settings) to 2.2 min (20 atoms, 512 k-points) on 16 vCPUs (AMD EPYC), summing to 6.3 min.", "r²SCAN relaxation, 3 runs (spin-polarised, 5 steps): from 26 s (10 atoms, 384 k-points) to 2.7 min (20 atoms, 192 k-points) on 16 vCPUs (AMD EPYC), summing to 3.6 min.", "r²SCAN single point with band energies, 2 runs (5 atoms, 2,048 k-points, bands at 469 k-points, spin-polarised): 31 to 34 s each on 16 vCPUs (AMD EPYC).", "Together these used 3.1 vCPU-hours."]}}